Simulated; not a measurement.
{"material": "amorphous Mg₀.₇Si₀.₃O₁.₃ on Si", "family": "amorphous insulators on silicon, germanium and other cubic channels", "design": {"channel": "Si", "host": "Mg", "guest": "Si", "share": 0.3, "nitrogen": 0}, "what": "one periodic stack of amorphous Mg₀.₇Si₀.₃O₁.₃ and Si(001), with two interfaces", "formula": "Mg42O94Si106", "method": "A stack is periodic, with two abrupt interfaces on Si(001), and has no native oxide, interlayer, hydrogen or fixed charge. The insulator has just enough extra anions to take the electrons of the faces' cut bonds. The insulator was melted and quenched between the faces by the learned potential PET-MAD, with every mass set to 25 u, under restraints that keep the channel whole, its back bonds free of anions, the anions apart and the film unpolarised. Then r²SCAN relaxed it for up to about eight steps at one k-point, with the channel's inner planes held, and lined up the two sides by the potentials at their atoms. The insulator's edges are medians over 6 cells of the glass alone, which PET-MAD quenched and r²SCAN relaxed. They are from PBE0 with 1/ε∞ of exact exchange, in one snapshot of PET-MAD's zero-point and 300 K vibrations. The channel's edges are HSE06's at r²SCAN's lattice, with the valence edge raised as spin–orbit coupling raises r²SCAN's. The code is our DFT code, but for the channel's lattice and spin–orbit shift and the glass's ε∞, which are VASP's.", "check_against_measurements": {"summary": "This method failed its check, against internal photoemission from one group on 12 channels and photoemission from seven groups on silicon. Between channels, a change in the insulator's conduction edge over the channel's valence edge was 0.68 eV off (root mean square), where 0.5 was allowed and predicting no change gives 0.70. A change of insulator was 0.69 eV off for electrons, against 0.64, and 0.87 for holes, against 0.92. Without silica, both were about twice as far off as predicting no change. Against internal photoemission, the conduction edges of insulators other than silica lay 0.5 eV too low on silicon, on average, and 0.5 eV too high on germanium. Barriers for holes were 0.7 eV too high on average, and Al₂O₃'s and HfO₂'s on silicon 0.9 to 2.3 eV too high. Nine of the alloy channels weren't compared, SiGe among them. The channel's gap, which the barrier for electrons subtracts, is unchecked, as are the density, the permittivity and the bonds.", "properties": {}}, "caveats": ["The potential feels no long-range field, and it sets where the ions near the interface end up, and so the interface's dipole. Melting eight pairs again in r²SCAN moved their mean barriers by up to 0.7 eV, and the standard errors leave that out.", "A stack has a gap if r²SCAN gives it over 0.3 eV at its one k-point. The others are averaged in, and the mean is unsound if they are the majority.", "By our own rule, a cell is partly crystallised if its cations' strongest Bragg peak is over half a perfect crystal's. Glassy ones have 0.15 to 0.4 of it, and some lie between.", "The hybrid's gaps of these glasses can miss those of real films by about 2 eV either way. Silica's is 9.9 eV against a measured 8.9 (Afanas'ev and Stesmans, 2000)."], "against_photoemission": "This very pair wasn't compared. In the check's MgO on Si, the insulator's conduction edge over the channel's valence edge is 0.80 eV below one group's measured value, and the barrier for holes is 0.31 eV above what follows from that group's gap of the insulator. This design may miss by another amount.", "this_stack": {"electron_barrier_ev": 1.035, "hole_barrier_ev": 4.873, "r2scan_gap_at_one_k_point_ev": 1.16}, "mean_of_all_stacks": {"electron_barrier_ev": 1.453, "hole_barrier_ev": 4.456, "percent_with_a_gap": 90.0}, "partly_crystallised": false, "strongest_bragg_peak_of_the_cations": 0.288, "mean_atom_of_the_channel_faces": {"bonds_to_insulator_anions": 2.0, "bonds_to_insulator_cations": 0.125, "bonds_along_the_face": 0.0, "share_with_under_four_bonds": 0.0}, "largest_force_left_ev_angstrom": 0.086, "quench_ps": 14.4, "structure_from_learned_potential": {"lattice_angstrom": [[10.88, 0.0, 0.0], [0.0, 10.88, 0.0], [0.0, 0.0, 32.253]], "sites_fractional": [["Si", 0.9729, 0.9881, 0.4245], ["Si", 0.2602, 0.2707, 0.4242], ["Si", 0.0348, 0.5108, 0.424], ["Si", 0.237, 0.7239, 0.4264], ["Si", 0.5288, 0.0111, 0.4244], ["Si", 0.7164, 0.2343, 0.4185], ["Si", 0.4695, 0.482, 0.4301], ["Si", 0.7716, 0.7758, 0.417], ["Si", 0.1327, 0.3778, 0.3776], ["Si", 0.375, 0.1215, 0.3851], ["Si", 0.1261, 0.8751, 0.3855], ["Si", 0.3715, 0.6199, 0.3812], ["Si", 0.6086, 0.3796, 0.3811], ["Si", 0.8712, 0.1293, 0.3801], ["Si", 0.6267, 0.8784, 0.3766], ["Si", 0.8806, 0.6183, 0.3829], ["Si", 0.0005, 0.2512, 0.3381], ["Si", 0.2491, 0.9987, 0.3407], ["Si", 0.0018, 0.7506, 0.3397], ["Si", 0.2538, 0.5014, 0.3358], ["Si", 0.4933, 0.2474, 0.3386], ["Si", 0.7525, 0.0037, 0.336], ["Si", 0.4978, 0.7471, 0.3384], ["Si", 0.7477, 0.4993, 0.3398], ["Si", 0.125, 0.125, 0.2952], ["Si", 0.375, 0.375, 0.2952], ["Si", 0.125, 0.625, 0.2952], ["Si", 0.375, 0.875, 0.2952], ["Si", 0.625, 0.125, 0.2952], ["Si", 0.875, 0.375, 0.2952], ["Si", 0.625, 0.625, 0.2952], ["Si", 0.875, 0.875, 0.2952], ["Si", 0.0, 0.0, 0.253], ["Si", 0.25, 0.25, 0.253], ["Si", 0.0, 0.5, 0.253], ["Si", 0.25, 0.75, 0.253], ["Si", 0.5, 0.0, 0.253], ["Si", 0.75, 0.25, 0.253], ["Si", 0.5, 0.5, 0.253], ["Si", 0.75, 0.75, 0.253], ["Si", 0.125, 0.375, 0.2108], ["Si", 0.375, 0.125, 0.2108], ["Si", 0.125, 0.875, 0.2108], ["Si", 0.375, 0.625, 0.2108], ["Si", 0.625, 0.375, 0.2108], ["Si", 0.875, 0.125, 0.2108], ["Si", 0.625, 0.875, 0.2108], ["Si", 0.875, 0.625, 0.2108], ["Si", 0.0, 0.25, 0.1687], ["Si", 0.25, 0.0, 0.1687], ["Si", 0.0, 0.75, 0.1687], ["Si", 0.25, 0.5, 0.1687], ["Si", 0.5, 0.25, 0.1687], ["Si", 0.75, 0.0, 0.1687], ["Si", 0.5, 0.75, 0.1687], ["Si", 0.75, 0.5, 0.1687], ["Si", 0.125, 0.125, 0.1265], ["Si", 0.375, 0.375, 0.1265], ["Si", 0.125, 0.625, 0.1265], ["Si", 0.375, 0.875, 0.1265], ["Si", 0.625, 0.125, 0.1265], ["Si", 0.875, 0.375, 0.1265], ["Si", 0.625, 0.625, 0.1265], ["Si", 0.875, 0.875, 0.1265], ["Si", 0.0073, 0.9949, 0.0846], ["Si", 0.2463, 0.2505, 0.0851], ["Si", 0.9977, 0.506, 0.0825], ["Si", 0.2522, 0.7451, 0.0833], ["Si", 0.5025, 0.0001, 0.0841], ["Si", 0.752, 0.2458, 0.086], ["Si", 0.5035, 0.5007, 0.0847], ["Si", 0.7492, 0.749, 0.0817], ["Si", 0.1315, 0.3835, 0.0428], ["Si", 0.3705, 0.123, 0.0441], ["Si", 0.127, 0.8671, 0.04], ["Si", 0.3815, 0.6229, 0.041], ["Si", 0.627, 0.3692, 0.0447], ["Si", 0.884, 0.1252, 0.0456], ["Si", 0.6309, 0.8841, 0.0395], ["Si", 0.8688, 0.6217, 0.0358], ["Si", 0.9935, 0.2661, 0.0049], ["Si", 0.276, 0.9743, 0.0011], ["Si", 0.9731, 0.7769, 0.9968], ["Si", 0.2752, 0.4811, 0.9981], ["Si", 0.4772, 0.2677, 0.0049], ["Si", 0.7782, 0.0, 0.9992], ["Si", 0.493, 0.7656, 0.0], ["Si", 0.7692, 0.4535, 0.9976], ["O", 0.9973, 0.4258, 0.4626], ["Mg", 0.8473, 0.4297, 0.4914], ["Si", 0.4312, 0.4883, 0.6226], ["Si", 0.5156, 0.9577, 0.8514], ["O", 0.5475, 0.2955, 0.8892], ["O", 0.4988, 0.9383, 0.4672], ["O", 0.2605, 0.0778, 0.613], ["O", 0.0846, 0.9051, 0.6773], ["Mg", 0.1199, 0.7341, 0.6629], ["Si", 0.6648, 0.0603, 0.5878], ["O", 0.2336, 0.6656, 0.7029], ["O", 0.9092, 0.1082, 0.8193], ["O", 0.1938, 0.3261, 0.6806], ["O", 0.5119, 0.5494, 0.473], ["Si", 0.1496, 0.1342, 0.9312], ["O", 0.8809, 0.3541, 0.9878], ["O", 0.8791, 0.4277, 0.621], ["O", 0.0587, 0.1258, 0.5458], ["O", 0.1697, 0.9065, 0.5517], ["O", 0.7979, 0.6994, 0.904], ["Si", 0.2699, 0.8099, 0.5693], ["O", 0.2573, 0.6707, 0.5524], ["Si", 0.7083, 0.1436, 0.7068], ["O", 0.3791, 0.5672, 0.8319], ["O", 0.9368, 0.8818, 0.8851], ["O", 0.3034, 0.765, 0.8967], ["O", 0.5359, 0.0969, 0.6111], ["O", 0.7925, 0.1192, 0.7476], ["O", 0.238, 0.9043, 0.76], ["Mg", 0.3925, 0.7364, 0.8478], ["Mg", 0.472, 0.0124, 0.5208], ["Mg", 0.1556, 0.2366, 0.8528], ["Si", 0.266, 0.5063, 0.8065], ["O", 0.7729, 0.821, 0.7981], ["O", 0.7592, 0.0741, 0.9564], ["O", 0.8746, 0.8753, 0.4315], ["Mg", 0.8473, 0.389, 0.6795], ["Mg", 0.2709, 0.4842, 0.7025], ["Mg", 0.659, 0.8948, 0.6616], ["O", 0.765, 0.5513, 0.6942], ["O", 0.4786, 0.3222, 0.8117], ["Mg", 0.8426, 0.8304, 0.5858], ["O", 0.3777, 0.1692, 0.5324], ["O", 0.6089, 0.7314, 0.531], ["O", 0.096, 0.1435, 0.7298], ["O", 0.0555, 0.0892, 0.8954], ["O", 0.5726, 0.085, 0.7204], ["O", 0.1901, 0.2376, 0.4675], ["O", 0.5416, 0.7231, 0.9543], ["O", 0.3683, 0.3706, 0.4456], ["O", 0.1295, 0.6212, 0.4385], ["O", 0.2204, 0.5408, 0.9577], ["Mg", 0.6562, 0.6032, 0.9221], ["Mg", 0.2279, 0.0927, 0.5538], ["O", 0.7543, 0.0449, 0.673], ["O", 0.9687, 0.3288, 0.717], ["Mg", 0.0278, 0.5153, 0.8362], ["O", 0.6996, 0.4574, 0.9531], ["Si", 0.8666, 0.2383, 0.8447], ["O", 0.5874, 0.4697, 0.7602], ["Si", 0.0708, 0.2447, 0.6926], ["Si", 0.9397, 0.7409, 0.9025], ["O", 0.2447, 0.4271, 0.5476], ["Si", 0.436, 0.1398, 0.7265], ["O", 0.9542, 0.9576, 0.6037], ["O", 0.8033, 0.1948, 0.8875], ["O", 0.2871, 0.5417, 0.6202], ["Mg", 0.55, 0.7656, 0.5876], ["Mg", 0.9518, 0.1441, 0.5933], ["O", 0.4972, 0.8251, 0.6481], ["Mg", 0.4281, 0.1851, 0.915], ["O", 0.4067, 0.8745, 0.5646], ["O", 0.2505, 0.2167, 0.9071], ["Si", 0.9354, 0.5648, 0.6136], ["O", 0.701, 0.2883, 0.6926], ["O", 0.2251, 0.0271, 0.9566], ["O", 0.8775, 0.8896, 0.9865], ["O", 0.6264, 0.1228, 0.4377], ["O", 0.8049, 0.8001, 0.6758], ["Si", 0.2916, 0.9988, 0.7945], ["O", 0.2044, 0.3989, 0.8325], ["Mg", 0.8827, 0.0433, 0.9129], ["Mg", 0.6103, 0.4551, 0.7005], ["Mg", 0.4072, 0.9768, 0.6267], ["O", 0.3333, 0.4576, 0.7618], ["O", 0.0154, 0.8188, 0.798], ["Mg", 0.4974, 0.7468, 0.4757], ["O", 0.0687, 0.5617, 0.5904], ["O", 0.425, 0.3403, 0.6188], ["O", 0.6138, 0.0433, 0.8271], ["Mg", 0.1913, 0.0042, 0.7118], ["Si", 0.8944, 0.7376, 0.7872], ["O", 0.6857, 0.9126, 0.5989], ["O", 0.3772, 0.3717, 0.9885], ["Mg", 0.1778, 0.6638, 0.9194], ["O", 0.7547, 0.3039, 0.4606], ["Mg", 0.3059, 0.3194, 0.5055], ["O", 0.3489, 0.0926, 0.689], ["O", 0.8645, 0.6048, 0.8107], ["O", 0.3854, 0.875, 0.9848], ["O", 0.0159, 0.7392, 0.9491], ["Si", 0.8544, 0.6707, 0.6929], ["O", 0.759, 0.3071, 0.8174], ["O", 0.0621, 0.2019, 0.9655], ["O", 0.6318, 0.5578, 0.859], ["O", 0.8511, 0.8185, 0.5248], ["O", 0.157, 0.5995, 0.7942], ["Si", 0.2108, 0.543, 0.5745], ["Mg", 0.0197, 0.2247, 0.4955], ["Mg", 0.9192, 0.9753, 0.6654], ["O", 0.7709, 0.5731, 0.5139], ["O", 0.9956, 0.0456, 0.4702], ["Mg", 0.1282, 0.9575, 0.6185], ["Mg", 0.711, 0.2201, 0.5117], ["Mg", 0.5922, 0.5261, 0.532], ["O", 0.839, 0.6592, 0.5964], ["O", 0.2447, 0.8033, 0.6208], ["Mg", 0.4312, 0.8528, 0.9239], ["O", 0.6996, 0.7433, 0.4608], ["O", 0.0332, 0.6439, 0.8801], ["Mg", 0.9481, 0.1948, 0.7625], ["Mg", 0.4956, 0.2421, 0.5731], ["O", 0.7719, 0.1612, 0.5964], ["O", 0.8741, 0.2945, 0.531], ["O", 0.4656, 0.0161, 0.8941], ["O", 0.4541, 0.2904, 0.7273], ["O", 0.5146, 0.5705, 0.5915], ["Mg", 0.7784, 0.3399, 0.5796], ["Mg", 0.4911, 0.4438, 0.8597], ["O", 0.5577, 0.8175, 0.8624], ["O", 0.3215, 0.7601, 0.4645], ["Mg", 0.0053, 0.9559, 0.5242], ["O", 0.5332, 0.2001, 0.965], ["O", 0.4557, 0.5257, 0.6723], ["O", 0.9861, 0.3261, 0.8443], ["Mg", 0.6808, 0.2571, 0.9316], ["O", 0.013, 0.1707, 0.6529], ["Mg", 0.1475, 0.7442, 0.7583], ["Mg", 0.7642, 0.0048, 0.7946], ["Mg", 0.3045, 0.2233, 0.6452], ["Si", 0.4676, 0.3844, 0.7676], ["Si", 0.7478, 0.7201, 0.5095], ["Mg", 0.0376, 0.9673, 0.8417], ["Mg", 0.7096, 0.723, 0.8493], ["Mg", 0.6075, 0.2224, 0.8385], ["O", 0.394, 0.9186, 0.8214], ["O", 0.6215, 0.3494, 0.5478], ["O", 0.6323, 0.0763, 0.5383], ["O", 0.3735, 0.1022, 0.77], ["O", 0.1886, 0.0638, 0.8228], ["O", 0.9731, 0.6227, 0.6621], ["Mg", 0.3739, 0.706, 0.6648], ["O", 0.9224, 0.6985, 0.7377], ["Mg", 0.7176, 0.4835, 0.8089]]}, "structure_after_r2scan": {"lattice_angstrom": [[10.88, 0.0, 0.0], [0.0, 10.88, 0.0], [0.0, 0.0, 32.253]], "sites_fractional": [["Si", 0.9696, 0.9859, 0.4224], ["Si", 0.2637, 0.2694, 0.4209], ["Si", 0.0352, 0.507, 0.4239], ["Si", 0.2339, 0.7221, 0.4255], ["Si", 0.5304, 0.0113, 0.4226], ["Si", 0.7194, 0.2325, 0.4179], ["Si", 0.4689, 0.4824, 0.4275], ["Si", 0.7705, 0.7736, 0.4155], ["Si", 0.132, 0.3769, 0.3767], ["Si", 0.3765, 0.1195, 0.3837], ["Si", 0.1249, 0.8745, 0.3854], ["Si", 0.3695, 0.6205, 0.3805], ["Si", 0.6112, 0.3791, 0.3812], ["Si", 0.8708, 0.1282, 0.379], ["Si", 0.6267, 0.8772, 0.3755], ["Si", 0.8801, 0.615, 0.3832], ["Si", 0.0002, 0.2505, 0.3374], ["Si", 0.2482, 0.9971, 0.3401], ["Si", 0.0013, 0.7493, 0.3398], ["Si", 0.2532, 0.5009, 0.3351], ["Si", 0.4949, 0.2478, 0.3382], ["Si", 0.7522, 0.003, 0.3352], ["Si", 0.4967, 0.7463, 0.3377], ["Si", 0.7481, 0.4986, 0.3393], ["Si", 0.125, 0.125, 0.2952], ["Si", 0.375, 0.375, 0.2952], ["Si", 0.125, 0.625, 0.2952], ["Si", 0.375, 0.875, 0.2952], ["Si", 0.625, 0.125, 0.2952], ["Si", 0.875, 0.375, 0.2952], ["Si", 0.625, 0.625, 0.2952], ["Si", 0.875, 0.875, 0.2952], ["Si", 0.0, 0.0, 0.253], ["Si", 0.25, 0.25, 0.253], ["Si", 0.0, 0.5, 0.253], ["Si", 0.25, 0.75, 0.253], ["Si", 0.5, 0.0, 0.253], ["Si", 0.75, 0.25, 0.253], ["Si", 0.5, 0.5, 0.253], ["Si", 0.75, 0.75, 0.253], ["Si", 0.125, 0.375, 0.2108], ["Si", 0.375, 0.125, 0.2108], ["Si", 0.125, 0.875, 0.2108], ["Si", 0.375, 0.625, 0.2108], ["Si", 0.625, 0.375, 0.2108], ["Si", 0.875, 0.125, 0.2108], ["Si", 0.625, 0.875, 0.2108], ["Si", 0.875, 0.625, 0.2108], ["Si", 0.0, 0.25, 0.1687], ["Si", 0.25, 0.0, 0.1687], ["Si", 0.0, 0.75, 0.1687], ["Si", 0.25, 0.5, 0.1687], ["Si", 0.5, 0.25, 0.1687], ["Si", 0.75, 0.0, 0.1687], ["Si", 0.5, 0.75, 0.1687], ["Si", 0.75, 0.5, 0.1687], ["Si", 0.125, 0.125, 0.1265], ["Si", 0.375, 0.375, 0.1265], ["Si", 0.125, 0.625, 0.1265], ["Si", 0.375, 0.875, 0.1265], ["Si", 0.625, 0.125, 0.1265], ["Si", 0.875, 0.375, 0.1265], ["Si", 0.625, 0.625, 0.1265], ["Si", 0.875, 0.875, 0.1265], ["Si", 0.0066, 0.9952, 0.0845], ["Si", 0.2461, 0.2501, 0.0849], ["Si", 0.998, 0.5046, 0.0823], ["Si", 0.2521, 0.7451, 0.0831], ["Si", 0.5019, 0.9997, 0.0839], ["Si", 0.7517, 0.2462, 0.0858], ["Si", 0.5036, 0.5005, 0.0842], ["Si", 0.749, 0.7489, 0.0814], ["Si", 0.1309, 0.3819, 0.0421], ["Si", 0.3695, 0.1222, 0.0437], ["Si", 0.1253, 0.8664, 0.0393], ["Si", 0.3808, 0.6227, 0.0403], ["Si", 0.6261, 0.3676, 0.0439], ["Si", 0.883, 0.1249, 0.0453], ["Si", 0.6298, 0.8838, 0.0389], ["Si", 0.8678, 0.6203, 0.0351], ["Si", 0.9921, 0.2648, 0.0044], ["Si", 0.2736, 0.9743, 0.0006], ["Si", 0.9703, 0.7765, 0.9961], ["Si", 0.2747, 0.4802, 0.9978], ["Si", 0.4756, 0.2663, 0.004], ["Si", 0.777, 0.9998, 0.999], ["Si", 0.4911, 0.7663, 0.9994], ["Si", 0.7682, 0.4517, 0.9968], ["O", 0.0007, 0.4196, 0.4631], ["Mg", 0.8502, 0.4269, 0.4927], ["Si", 0.4247, 0.4881, 0.6208], ["Si", 0.5068, 0.9547, 0.8488], ["O", 0.5415, 0.2927, 0.8878], ["O", 0.4978, 0.9368, 0.4649], ["O", 0.2549, 0.0812, 0.6086], ["O", 0.0698, 0.9166, 0.6694], ["Mg", 0.1049, 0.7421, 0.6605], ["Si", 0.6591, 0.0604, 0.5866], ["O", 0.2206, 0.6693, 0.6999], ["O", 0.9024, 0.1073, 0.8168], ["O", 0.187, 0.3281, 0.6783], ["O", 0.5084, 0.5485, 0.471], ["Si", 0.1458, 0.1321, 0.9303], ["O", 0.881, 0.3537, 0.9866], ["O", 0.8662, 0.4312, 0.6188], ["O", 0.0638, 0.1363, 0.5399], ["O", 0.165, 0.9083, 0.5478], ["O", 0.7937, 0.6961, 0.9021], ["Si", 0.263, 0.8091, 0.5654], ["O", 0.2461, 0.6697, 0.5494], ["Si", 0.6989, 0.1382, 0.7044], ["O", 0.3705, 0.563, 0.8298], ["O", 0.9307, 0.8796, 0.8834], ["O", 0.3001, 0.7592, 0.8957], ["O", 0.5273, 0.0964, 0.6079], ["O", 0.7816, 0.1178, 0.7457], ["O", 0.2293, 0.9022, 0.7561], ["Mg", 0.3881, 0.7304, 0.8468], ["Mg", 0.4727, 0.0115, 0.5181], ["Mg", 0.148, 0.2319, 0.8517], ["Si", 0.2581, 0.5008, 0.8044], ["O", 0.7665, 0.8202, 0.7961], ["O", 0.7564, 0.0739, 0.9559], ["O", 0.8725, 0.8732, 0.4307], ["Mg", 0.84, 0.3802, 0.6767], ["Mg", 0.261, 0.4875, 0.7001], ["Mg", 0.6486, 0.8912, 0.6604], ["O", 0.7612, 0.5357, 0.6946], ["O", 0.4714, 0.3203, 0.81], ["Mg", 0.8367, 0.8352, 0.5826], ["O", 0.3786, 0.1693, 0.5285], ["O", 0.6042, 0.7285, 0.5292], ["O", 0.0827, 0.1396, 0.7242], ["O", 0.0519, 0.0872, 0.8941], ["O", 0.5622, 0.079, 0.7162], ["O", 0.1937, 0.2339, 0.464], ["O", 0.5386, 0.7236, 0.9532], ["O", 0.3687, 0.3702, 0.4428], ["O", 0.1275, 0.6189, 0.4386], ["O", 0.2195, 0.5373, 0.9567], ["Mg", 0.6526, 0.6017, 0.9216], ["Mg", 0.2284, 0.0944, 0.5488], ["O", 0.7494, 0.0396, 0.6712], ["O", 0.9623, 0.3309, 0.7157], ["Mg", 0.0186, 0.5141, 0.8345], ["O", 0.6981, 0.4547, 0.952], ["Si", 0.8594, 0.2365, 0.8428], ["O", 0.578, 0.4683, 0.7582], ["Si", 0.0625, 0.2494, 0.6897], ["Si", 0.9354, 0.7391, 0.9014], ["O", 0.2413, 0.4252, 0.546], ["Si", 0.427, 0.1367, 0.7238], ["O", 0.9472, 0.9732, 0.5937], ["O", 0.7966, 0.1904, 0.8854], ["O", 0.2824, 0.5446, 0.6175], ["Mg", 0.5447, 0.7652, 0.5857], ["Mg", 0.943, 0.1728, 0.5811], ["O", 0.485, 0.826, 0.6447], ["Mg", 0.4228, 0.1819, 0.9142], ["O", 0.4005, 0.8723, 0.561], ["O", 0.2456, 0.2145, 0.9056], ["Si", 0.9279, 0.5661, 0.6116], ["O", 0.6923, 0.2817, 0.6894], ["O", 0.2227, 0.0253, 0.9554], ["O", 0.8759, 0.89, 0.985], ["O", 0.6264, 0.1233, 0.4373], ["O", 0.7719, 0.7776, 0.6746], ["Si", 0.2833, 0.9947, 0.7914], ["O", 0.1993, 0.3912, 0.8298], ["Mg", 0.8791, 0.0419, 0.9124], ["Mg", 0.6025, 0.4497, 0.6987], ["Mg", 0.3985, 0.9766, 0.6229], ["O", 0.3259, 0.4556, 0.7594], ["O", 0.0087, 0.8152, 0.7958], ["Mg", 0.4945, 0.7461, 0.4734], ["O", 0.0621, 0.5553, 0.5888], ["O", 0.4184, 0.3403, 0.6168], ["O", 0.6041, 0.0414, 0.8245], ["Mg", 0.1803, 0.0014, 0.7074], ["Si", 0.8867, 0.7356, 0.7848], ["O", 0.6801, 0.9133, 0.5978], ["O", 0.3769, 0.3711, 0.9874], ["Mg", 0.1728, 0.6606, 0.9189], ["O", 0.7662, 0.2969, 0.4603], ["Mg", 0.3045, 0.3214, 0.5024], ["O", 0.3376, 0.0925, 0.6865], ["O", 0.856, 0.6034, 0.8086], ["O", 0.383, 0.8749, 0.984], ["O", 0.0112, 0.738, 0.9478], ["Si", 0.8408, 0.6611, 0.6918], ["O", 0.7511, 0.3052, 0.8157], ["O", 0.058, 0.1998, 0.9642], ["O", 0.6234, 0.5561, 0.8573], ["O", 0.8444, 0.818, 0.5221], ["O", 0.1484, 0.5927, 0.7915], ["Si", 0.2041, 0.5419, 0.5723], ["Mg", 0.0233, 0.2258, 0.4883], ["Mg", 0.9197, 0.018, 0.655], ["O", 0.7669, 0.5703, 0.512], ["O", 0.9902, 0.0467, 0.468], ["Mg", 0.1205, 0.9614, 0.6111], ["Mg", 0.707, 0.2185, 0.5104], ["Mg", 0.586, 0.5264, 0.529], ["O", 0.8383, 0.664, 0.5927], ["O", 0.2349, 0.8048, 0.6168], ["Mg", 0.4248, 0.8509, 0.923], ["O", 0.6956, 0.74, 0.4588], ["O", 0.0289, 0.6426, 0.8786], ["Mg", 0.9394, 0.1923, 0.7593], ["Mg", 0.4868, 0.2426, 0.5708], ["O", 0.7623, 0.1642, 0.5967], ["O", 0.8691, 0.2918, 0.5343], ["O", 0.4579, 0.0129, 0.8917], ["O", 0.4481, 0.2866, 0.7256], ["O", 0.511, 0.5681, 0.5901], ["Mg", 0.7603, 0.3441, 0.5795], ["Mg", 0.4827, 0.4409, 0.8588], ["O", 0.552, 0.8153, 0.8591], ["O", 0.318, 0.7594, 0.4639], ["Mg", 0.9985, 0.963, 0.5235], ["O", 0.5287, 0.1981, 0.9636], ["O", 0.4462, 0.5242, 0.6706], ["O", 0.9783, 0.3251, 0.8429], ["Mg", 0.6761, 0.255, 0.9308], ["O", 0.9998, 0.1878, 0.648], ["Mg", 0.1404, 0.74, 0.7567], ["Mg", 0.7558, 0.0031, 0.7927], ["Mg", 0.2962, 0.2239, 0.6426], ["Si", 0.4595, 0.3816, 0.7657], ["Si", 0.7432, 0.7177, 0.5075], ["Mg", 0.0306, 0.9646, 0.8398], ["Mg", 0.705, 0.7205, 0.8477], ["Mg", 0.5999, 0.2199, 0.8371], ["O", 0.3846, 0.9149, 0.819], ["O", 0.6118, 0.3487, 0.5447], ["O", 0.6331, 0.0731, 0.5365], ["O", 0.3668, 0.0979, 0.7675], ["O", 0.1797, 0.0598, 0.8194], ["O", 0.9622, 0.6233, 0.66], ["Mg", 0.3605, 0.7073, 0.6608], ["O", 0.9136, 0.697, 0.7353], ["Mg", 0.708, 0.4815, 0.8069]]}, "definitions": "The barrier for holes is the channel's valence edge less the insulator's, and that for electrons is the insulator's conduction edge less the channel's. By our own rule, the glass's valence edge passes over one filled level for every 20 anions, which in oxides usually puts it 0.2 to 0.7 eV under the highest, and with nitrogen can put it further. Its conduction edge passes over up to as many empty levels that are spread over fewer than ten atoms.", "run_times": ["r²SCAN and HSE06 on the channel's crystal in our DFT code (8 atoms): 26 s on 16 vCPUs (Intel Xeon).", "melt, quench and vibrations of the glass with PET-MAD, 6 runs (124 atoms): 2,793 to 3,827 s each on 4 vCPUs (AMD EPYC).", "r²SCAN relaxation of the glass in our DFT code, 6 runs (124 atoms): 147 to 289 s each on 16 vCPUs (AMD EPYC, Intel Xeon).", "levels of the glass in our DFT code, once with HSE06 and twice with dielectric-dependent PBE0, 6 runs (124 atoms): 283 to 440 s each on 16 vCPUs (AMD EPYC, Intel Xeon).", "melt and quench of the insulator on the channel with PET-MAD, 10 runs (242 atoms): 721 to 1,336 s each on 16 vCPUs (AMD EPYC, Intel Xeon).", "r²SCAN relaxation of the stack in our DFT code, 10 runs (242 atoms): 90 to 285 s each on 16 vCPUs (AMD EPYC, Intel Xeon)."]}